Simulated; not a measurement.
{"formula": "Hf2Pd9Pt", "space_group": "P4/mmm", "property": "optical response and colour of a metal", "method": {"name": "r²SCAN", "program": "dft", "known_error": "In our tests on 21 metals, its reflectance near 633 nm missed the measured one by 4 percentage points in the median, but by 19 to 28 in copper, TiN and AuAl₂, and in an earlier test by 38 in VN."}, "notes": ["The spectrum is that of independent particles, without local fields or spin–orbit coupling. The free electrons' damping isn't calculated, but taken as 0.1 eV. The transitions between bands are smeared by 0.1 eV, and their lifetimes, which would smooth peaks and dips, are left out.", "A reflectance is a flat surface's at normal incidence, and the colour is that of its mirror reflection in daylight. They and ε are means over polarisations. The film is free-standing and has that mean ε, and the sunlight is AM1.5G. The sphere is far smaller than the wavelength, and a value for a range is a mean over photon energy. The dip is the lowest clear local minimum from 390 to 750 nm, and its place is only rough.", "The lowest plasmon is taken as the first energy at which ε₁ rises through zero with an ε₂ under 2, or under 5 if that zero is sharp. The strongest peak of energy loss can lie far higher. Over 8 eV ε₁ often grazes zero, so the plasmon can be many eV wide, and another zero could have counted. Its energy hasn't been tested against measurement."], "values": {"unscreened_plasma_energy_of_free_electrons_eV": 3.56, "least_unscreened_plasma_energy_over_polarisations_eV": 2.15, "polarisation_of_plasmon_and_onset": "across c", "lowest_plasmon_eV": 9.27, "interband_onset_eV": null, "reflectance_percent": {"450 nm": 57, "550 nm": 58, "633 nm": 56, "650 nm": 55}, "permittivity_at_633_nm": {"ε1": 11, "ε2": 31}, "dip_in_reflectance": {"wavelength_nm": 720, "reflectance_percent": 50}, "interband_ε2": {"0.5 eV": 46, "0.75 eV": 34, "1 eV": 29, "1.25 eV": 31, "1.5 eV": 26, "2 eV": 32, "3 eV": 21, "5 eV": 7.7}, "colour_CIELAB": {"L*": 81, "a*": -1, "b*": 1, "C*": 2}, "sunlight_absorbed_by_an_opaque_piece_percent": 42, "daylight_through_a_10_nm_film_percent": 15, "width_of_hyperbolic_range_eV": 0.0, "absorption_of_a_small_sphere_in_water_um2_per_um3": {"400 to 700 nm": 10, "700 to 1350 nm": 4.8}, "mean_interband_ε2_from_800_to_2500_nm": 32}, "structure": {"cell": {"a": 3.964, "c": 11.889}, "sites": [["Hf", "2g", 0, 0, 0.3284], ["Pd", "1c", 0.5, 0.5, 0], ["Pd", "2e", 0, 0.5, 0.5], ["Pd", "2h", 0.5, 0.5, 0.3345], ["Pd", "4i", 0, 0.5, 0.1693], ["Pt", "1a", 0, 0, 0]], "relaxed_in": "r²SCAN", "starting_structure": "a calculated one from the Alexandria database"}, "ground_state": {"method": "r²SCAN", "program": "dft", "energy_above_hull_meV_per_atom": 53, "magnetic_order": "none"}, "notes_on_the_results": {"notes": ["The free electrons' plasma energy is 3.56 eV (4.1 across c and 2.2 along c). The plasmon is given for light polarised across c, where the crystal conducts best. That polarisation's ε₁ first rises through zero at 1.09 eV, but with an ε₂ of 24 that is too damped to count as a plasmon. The lowest zero that is sharp, or has little loss, is the plasmon at 9.27 eV.", "Up to 8 eV, the mean ε₂ of the transitions between bands has a local peak of 31 at 2.0 eV. For light polarised across c, the ε₂ of the transitions between bands is already over 1 at 0.3 eV, the lowest energy that is looked at, so no onset is given. A clear window, in which it stays under 1 just above the plasmon, is looked for only where the plasmon lies under 5 eV.", "At 633 nm, by axis, ε is 10 + 25i across c and 11 + 45i along c. Depending on the polarisation, it reflects 53% across c and 63% along c, a contrast of 11 points by the unrounded values.", "Between 0.5 and 5 eV, a small sphere of it in water absorbs with its most prominent peak at 1.63 eV, where its cross-section for each volume is 6.6 μm² per μm³ and ε is 5.3 + 19i for the polarisation that absorbs most. By 5 eV that cross-section has risen further, to 68. The sphere's plasmon needs ε₁ near −3.5 and a small ε₂.", "From 0.3 eV, the lowest energy that is looked at, to 1.08 eV, ε₁ is negative for one polarisation and positive for another, and that is the widest of several such stretches. But to count as hyperbolic it has to be larger in size than ε₂ in both, and no such range is 0.05 eV wide. Within that stretch it comes nearest at 0.52 eV, where ε is −61 + 61i across c and 34 + 35i along c."]}, "run_times": {"this_property": ["r²SCAN single point with independent-particle optics (12 atoms, 324 k-points, 162-point k-mesh for the optics, 235 bands, k·p interpolation between the k-points): 4.8 min on 4 vCPUs (Intel Xeon)."]}}